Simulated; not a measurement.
{"formula": "K4MnAs2S8", "space_group": "P2/c", "property": "a calculation that gave no result", "of": {"calculation": "magnetocrystalline anisotropy", "settings": {"functional": "r2SCAN", "self-consistent": false}}, "method": {"name": "magnetocrystalline anisotropy, for the crystal as relaxed in r²SCAN+rVV10", "program": "dft"}, "notes": ["The remaining notes are on the crystal's structure and ground state.", "Without a U, the gap in r²SCAN+rVV10 of a compound with moments on an open d shell can be several times too narrow.", "r²SCAN+rVV10 can choose the wrong magnetic order, or give one to a crystal that really has none."], "structure": {"cell": {"a": 9.111, "b": 8.532, "c": 21.492, "beta": 110.01}, "sites": [["K", "2e", 0, 0.0914, 0.25], ["K", "2e", 0, 0.6207, 0.25], ["K", "4g", 0.2689, 0.3826, 0.985], ["K", "4g", 0.2954, 0.396, 0.1639], ["K", "4g", 0.4727, 0.1143, 0.8664], ["Mn", "4g", 0.1265, 0.1296, 0.4582], ["As", "4g", 0.1187, 0.1641, 0.6145], ["As", "4g", 0.3261, 0.3114, 0.3757], ["S", "4g", 0.0808, 0.3504, 0.3672], ["S", "4g", 0.1001, 0.3384, 0.5387], ["S", "4g", 0.1121, 0.1106, 0.882], ["S", "4g", 0.1786, 0.0503, 0.0709], ["S", "4g", 0.2805, 0.2342, 0.7082], ["S", "4g", 0.3512, 0.1965, 0.2912], ["S", "4g", 0.4104, 0.1588, 0.4626], ["S", "4g", 0.4534, 0.4723, 0.8924]], "relaxed_in": "r²SCAN+rVV10", "starting_structure": "a measured one from the Crystallography Open Database"}, "ground_state": {"method": "r²SCAN+rVV10", "program": "dft", "energy_above_hull_meV_per_atom": 13, "magnetic_order": "antiferromagnetic"}, "notes_on_the_results": {"notes": ["The anisotropy is not settled, since the spins' response to spin–orbit coupling comes out unstable. An unstable response may be the method's fault, or the calculated collinear order may be no minimum."]}, "run_times": {"this_calculation": ["r²SCAN single point with force-theorem magnetic anisotropy, stopped by an error, 3 runs (120 atoms, 4 k-points, spin-polarised): 18 to 25 min each on 32 vCPUs (Intel Xeon), summing to 63 min."]}}